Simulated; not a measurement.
{"formula": "SrCuTeO6", "space_group": "P312", "property": "magnetic ground state among collinear orders", "method": {"name": "r²SCAN", "program": "dft", "known_error": "On insulators without a U in our tests, it told rightly whether a magnet has a net moment or is an antiferromagnet in 124 of 135, missed measured ordered moments by 0.4 μB on average, and gave an order to 9 of 22 that really have none. Its competing phases and elements may have used any of our builds. Put on one zero, their energies agreed within 0.13 meV per atom in nine of ten, but about one magnetic run in fifty ended in another state."}, "notes": ["The moments are spins alone, and a site's is that within a sphere whose radius is about 0.4 of its atom's shortest bond.", "The values with spin–orbit coupling rest on a further run, with no atom moved and the spins started along c. All the others leave it out."], "caution": "Some of these results are doubtful; see the notes after them.", "structure": {"cell": {"a": 5.092, "c": 5.431}, "sites": [["Sr", "1a", 0, 0, 0], ["Cu", "1d", "1/3", "2/3", 0.5], ["Te", "1f", "2/3", "1/3", 0.5], ["O", "6l", 0.3801, 0.0015, 0.7002]], "relaxed_in": "r²SCAN", "starting_structure": "a calculated one from the Alexandria database"}, "values": {"magnetic_order": "antiferromagnetic", "kind_of_order_is_decided_in_this_method": true, "net_moment_μB_per_formula_unit": 0.0, "site_moments_μB": {"Cu": [0.46, -0.46], "O": [0.19, -0.19, 0.0]}, "with_spin_orbit": {"sizes_of_spin_moments_μB": {"Cu": 0.46, "O": {"from": 0.01, "to": 0.2}}}, "without_it_on_the_same_k_points": {"sizes_of_spin_moments_μB": {"Cu": 0.46, "O": {"from": 0.01, "to": 0.2}}}, "list_of_orders_from_another_structure_or_filling": [{"order": "the ground state's order (spins opposed in half of the Cu–Cu pairs at 5.05 Å and none at 5.43 Å)", "energy_meV_per_magnetic_atom": -1.8}, {"order": "spins opposed in all of the Cu–Cu pairs at 5.05 Å and none at 5.43 Å", "energy_meV_per_magnetic_atom": -0.2}, {"order": "spins opposed in none of the Cu–Cu pairs at 5.05 Å and all at 5.43 Å", "energy_meV_per_magnetic_atom": -0.1}, {"order": "parallel spins", "energy_meV_per_magnetic_atom": 0}]}, "ground_state": {"method": "r²SCAN", "program": "dft", "energy_above_hull_meV_per_atom": 69}, "notes_on_the_results": {"notes": ["By their coarse meshes of k-points, the list's energies can be several meV off.", "The runs in the list of orders had another structure, spin state or filling of the orbitals than the ground state, so their energies don't measure the coupling of its spins.", "Spins are opposed in 2/3 of the Cu–Cu pairs at 5.09 Å and in none at 5.43 Å. The spins form alternating (100) layers, 4.4 Å apart.", "This is the lowest state found from 14 collinear starts. The list's distances and energies, per Cu, are from rougher runs with fewer k-points, on one structure close to the final one. With the two compared states relaxed and with the full k-points, this state lies 1.8 meV per Cu below parallel spins. The list leaves out further states, from +0.1 up.", "Parallel spins gain 75 meV per Cu on leaving the crystal's symmetry, under which the electrons share a degenerate level's orbitals equally. That comes from filling some of those orbitals rather than others, together with the distortion, and mostly from the filling if the atoms hardly move. The comparison of the orders allows for it.", "A distortion to a lower symmetry strains the crystal by up to 2.1% and shifts atoms by up to 0.08 Å, which is averaged out in the structure that is given. Before that averaging, Cu has 6 O (2 at 1.87, 2 at 1.89 and 2 at 2.04 Å).", "Without a U, the gap in r²SCAN of a compound with moments on an open d shell can be several times too narrow."]}}